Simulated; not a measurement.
{"formula": "CrNi14Cu", "space_group": "P4/mmm", "property": "plasma frequency and Fermi velocity", "method": {"name": "r²SCAN", "program": "The DFT code and BoltzTraP2 26.3.1", "known_error": "In our tests on 28 metals, its plasma frequencies missed the measured ones by 13% in the median and were mostly too high, most of all in the magnets Fe and FeSn, at 1.7 and 2.6 times the measured."}, "notes": ["BoltzTraP2 interpolated the bands from 1869 irreducible k-points. The sums over the Fermi surface are at 300 K, without spin–orbit coupling. The plasma frequency is Drude's, unscreened. All electrons are taken to have one mean free path λ, which isn't calculated. Correlations that make electrons heavier are left out.", "These are the figures of the magnetic order that is given, and can change much with that order.", "The remaining notes are on the crystal's structure and ground state.", "r²SCAN puts the magnetic metals Cr, Fe and Co too low in energy beside many of their compounds, so one that has been made can seem unstable, most of all where that element is among its competing phases.", "r²SCAN can give a metal moments that are too large, or that the real one lacks, and can choose the wrong order."], "caution": "The crystal's structure or ground state is in some doubt; see the notes after the results.", "values": {"plasma_frequency_eV": 4.42, "rms_fermi_velocity_1e5_m_per_s": 2.68, "resistivity_times_mean_free_path_1e-16_ohm_m2": 8.74, "lowest_plasma_frequency_eV": 3.9, "highest_plasma_frequency_eV": 4.66, "resistivity_times_mean_free_path_along_best_axis_1e-16_ohm_m2": 8.21, "resistivity_times_mean_free_path_along_worst_axis_1e-16_ohm_m2": 10.0, "spin_polarisation_of_current_percent": 21}, "structure": {"cell": {"a": 4.945, "c": 7.007}, "sites": [["Cr", "1a", 0, 0, 0], ["Ni", "1b", 0, 0, 0.5], ["Ni", "1d", 0.5, 0.5, 0.5], ["Ni", "2e", 0, 0.5, 0.5], ["Ni", "2f", 0, 0.5, 0], ["Ni", "8r", 0.2501, 0.2501, 0.254], ["Cu", "1c", 0.5, 0.5, 0]], "relaxed_in": "r²SCAN", "starting_structure": "a calculated one from the Alexandria database"}, "ground_state": {"method": "r²SCAN", "program": "dft", "energy_above_hull_meV_per_atom": 34, "magnetic_order": "ferrimagnetic", "kind_of_order_is_decided_in_this_method": false}, "notes_on_the_results": {"notes": ["The plasma frequency is 4.66 eV in the ab plane and 3.90 along c, with a root mean square of 4.42.", "The resistivity times λ is 8.21 × 10⁻¹⁶ Ω m² in the ab plane and 10.0 along c, with a harmonic mean of 8.74.", "The mean plasma frequency is 3.44 eV for the majority spin and 2.78 eV for the minority spin, which add in squares. In these sums the two spins have 0.17 and 0.95 states per eV and atom, with root-mean-square velocities of 5.37 and 1.83 × 10⁵ m/s. With one relaxation time, the current's spin polarisation is 21%, in favour of the majority spin.", "The remaining notes are on the crystal's structure and ground state.", "The magnetic order is undecided, since the lowest states are too close to rank with confidence."]}, "run_times": {"this_property": ["r²SCAN single point with band energies, 23 runs (16 atoms, 1,200 k-points, spin-polarised): from 48 s (bands at 140 k-points) to 3.9 min (bands at 160 k-points) on 16 vCPUs, summing to 30 min.", "BoltzTraP2, band interpolation and Boltzmann transport, 5 runs (16 atoms): from 10 s (33 bands, 60 irreducible k-points) to 48 s (32 bands, 1,869 irreducible k-points) on 4 vCPUs (AMD EPYC), summing to 1.9 min.", "Together these used 8.1 vCPU-hours."]}}